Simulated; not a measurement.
{"formula": "BSF", "space_group": "P2_1/m", "property": "effective masses", "method": {"name": "r²SCAN+rVV10 without spin–orbit coupling or phonons, as the bare bands' conductivity masses, averaged over each edge's carriers at 300 K", "program": "The DFT code and BoltzTraP2 26.3.1", "known_error": "In our tests against HSE06 with spin–orbit coupling, r²SCAN's mean masses were 8% off for the electrons of 12 semiconductors and 13% off for the holes of nine, which were mostly too light."}, "notes": ["A carrier's mass is the harmonic mean over directions.", "The distance to the next band is the least at one k-point, among the states within 0.1 eV of the edge.", "Coordinates of k are in the reciprocal axes of the conventional cell.", "The remaining notes are on the crystal's structure and ground state.", "The gap in r²SCAN+rVV10 is typically 20 to 30% too narrow, by our tests."], "caution": "Some of these results are doubtful; see the notes after them.", "values": {"electron_mass_mₑ": 0.5, "electron_masses_by_direction_mₑ": {"along b": 0.18, "at 7° from the normal to the bc plane": 2.9, "at 7° from c": 16}, "electron_density_of_states_mass_mₑ": 1.7, "effective_density_of_conduction_states_at_300_K_per_cm3": 5.5e+19, "conduction_bottom_at": "zone-boundary point k = (0.5, 0, 0)", "distance_to_the_next_conduction_band_eV": 2.13, "hole_mass_mₑ": 0.56, "hole_masses_by_direction_mₑ": {"along b": 0.19, "at 5° from a": 7.5, "at 5° from the normal to the ab plane": 15}, "hole_density_of_states_mass_mₑ": 2.6, "effective_density_of_valence_states_at_300_K_per_cm3": 1.1e+20, "valence_top_at": "zone-boundary point k = (0, 0, 0.5)", "distance_to_the_next_valence_band_eV": 0.18}, "structure": {"cell": {"a": 4.895, "b": 3.068, "c": 5.971, "beta": 94.47}, "sites": [["B", "2e", 0.0291, 0.25, 0.3297], ["S", "2e", 0.2141, 0.25, 0.6422], ["F", "2e", 0.1891, 0.25, 0.1585]], "relaxed_in": "r²SCAN+rVV10", "starting_structure": "a calculated one from the Alexandria database"}, "ground_state": {"method": "r²SCAN+rVV10", "program": "dft", "energy_above_hull_meV_per_atom": 73, "magnetic_order": "none"}, "notes_on_the_results": {"notes": ["A check of the slopes at some points suggests that the interpolation makes the holes about 8% too light.", "The remaining notes are on the crystal's structure and ground state.", "The crystal lies 73 meV per atom above another structure of this formula, one from our own calculations in space group P3m1, whose strongest bonds, judged by their lengths, form layers."]}, "run_times": {"this_property": ["r²SCAN+rVV10 single point with band energies, 2 runs (6 atoms, 96 k-points): 9 s (bands at 155 k-points) and 9 s (bands at 252 k-points) on 4 vCPUs (AMD EPYC).", "r²SCAN+rVV10 single point with band energies, 3 runs (6 atoms, 96 k-points): from 4 s (bands at 320 k-points) to 9 s (bands at 300 k-points) on 16 vCPUs (AMD EPYC), summing to 18 s.", "BoltzTraP2, band interpolation and Boltzmann transport (6 atoms, 3 bands, 667 irreducible k-points): 8 s on 4 vCPUs (AMD EPYC).", "Together these used 6.5 vCPU-minutes."]}}